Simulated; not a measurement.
{"formula": "YWN3", "space_group": "C2/c", "property": "Seebeck coefficient against doping and temperature", "of": {"carriers": "electrons"}, "method": {"name": "Boltzmann equation at a constant relaxation time, on r²SCAN's bands with spin–orbit coupling", "program": "The DFT code and BoltzTraP2 26.3.1"}, "notes": ["BoltzTraP2 interpolated the bands from 233 k-points that symmetry leaves distinct, and misses further points near the edges by about 1 meV.", "Each mass is that of one parabolic band with as many electrons and the same conductivity or Seebeck coefficient.", "The values without an axis are for grains of all orientations side by side. In so low a symmetry the axes are the conductivity's principal ones, which are found anew at each doping and temperature.", "While one sign of carrier conducts, the coefficient depends on how the relaxation time changes with energy, and not on its length. The second set of values has scattering in proportion to the density of states, which in doped crystals missed measurements by more, nearly always falling short, and sometimes had the wrong sign.", "Doping only moves the Fermi level in the static crystal's bands, which is crude at 10²¹ per cm³. Phonon drag and polarons are left out, and whether the crystal can be so doped or so heated isn't calculated.", "The remaining notes are on the crystal's structure and ground state.", "The gap in r²SCAN is typically 20 to 30% too narrow, by our tests."], "caution": "Some of these results are doubtful; see the notes after them.", "values": {"net_doping_per_cm3": [1e+18, 1e+19, 1e+20, 1e+21], "seebeck_coefficient_microvolt_per_K": {"300 K": [-677, -479, -284, -103], "600 K": [-753, -555, -357, -165], "900 K": [-794, -595, -397, -202]}, "seebeck_coefficient_with_scattering_by_density_of_states_microvolt_per_K": {"300 K": [-610, -412, -221, -59], "600 K": [-708, -509, -312, -129], "900 K": [-764, -565, -368, -179]}, "seebeck_coefficient_by_axis_microvolt_per_K": {"best conducting": {"300 K": [-678, -480, -284, -105], "600 K": [-756, -558, -360, -169], "900 K": [-798, -599, -401, -206]}, "second": {"300 K": [-674, -476, -280, -96], "600 K": [-744, -545, -347, -153], "900 K": [-782, -584, -386, -190]}, "third": {"300 K": [-682, -484, -289, -113], "600 K": [-764, -566, -368, -177], "900 K": [-803, -605, -406, -210]}}, "conductivity_over_relaxation_time_1e18_per_ohm_m_s": {"300 K": [0.014, 0.14, 1.4, 11], "600 K": [0.0091, 0.09, 0.89, 7.6], "900 K": [0.0068, 0.068, 0.67, 6.0]}, "conductivity_over_relaxation_time_by_axis_1e18_per_ohm_m_s": {"best conducting": {"300 K": [0.021, 0.21, 2.0, 16], "600 K": [0.014, 0.14, 1.4, 12], "900 K": [0.01, 0.1, 1.0, 9.4]}, "second": {"300 K": [0.015, 0.15, 1.4, 11], "600 K": [0.0091, 0.091, 0.89, 7.4], "900 K": [0.0065, 0.064, 0.64, 5.6]}, "third": {"300 K": [0.0062, 0.062, 0.6, 4.9], "600 K": [0.0043, 0.043, 0.42, 3.7], "900 K": [0.0034, 0.034, 0.33, 3.1]}}, "fermi_level_above_the_conduction_band_bottom_eV": {"300 K": [-0.14, -0.08, -0.02, 0.06], "600 K": [-0.35, -0.23, -0.11, 0.03], "900 K": [-0.57, -0.4, -0.21, -0.02]}, "conductivity_mass_in_electron_masses": {"300 K": [2.0, 2.0, 2.1, 2.6], "600 K": [3.1, 3.1, 3.2, 3.7], "900 K": [4.2, 4.2, 4.2, 4.7]}, "seebeck_mass_in_electron_masses": {"300 K": [4.1, 4.1, 4.1, 3.7], "600 K": [3.7, 3.7, 3.7, 3.5], "900 K": [3.4, 3.4, 3.4, 3.2]}, "highest_power_factor_over_relaxation_time_1e10_W_per_m_K2_s": {"300 K": 15, "600 K": 21, "900 K": 25}, "doping_at_that_power_factor_per_cm3": {"300 K": 4e+20, "600 K": 8e+20, "900 K": 1e+21}, "seebeck_coefficient_at_that_power_factor_microvolt_per_K": {"300 K": -172, "600 K": -187, "900 K": -202}, "gap_of_these_bands_eV": 2.69}, "structure": {"cell": {"a": 10.997, "b": 9.484, "c": 6.237, "beta": 111.24}, "sites": [["Y", "4e", 0, 0.0893, 0.25], ["Y", "4e", 0, 0.7059, 0.25], ["W", "8f", 0.2091, 0.4093, 0.2321], ["N", "8f", 0.1112, 0.1097, 0.6535], ["N", "8f", 0.133, 0.2417, 0.154], ["N", "8f", 0.143, 0.5011, 0.4436]], "relaxed_in": "r²SCAN", "starting_structure": "a calculated one from the Materials Project"}, "ground_state": {"method": "r²SCAN", "program": "dft", "energy_above_hull_meV_per_atom": 14, "magnetic_order": "none"}, "notes_on_the_results": {"notes": ["The bands have a gap of 2.69 eV, against a gap of 2.72 eV without spin–orbit coupling.", "Within 0.3 eV of their bottom, the conduction bands have minima at a point near k = (0.1, 0, −0.43) (2 valleys), at a point near k = (0, 0.6, 0) (2 valleys) and at a point near k = (0.7, 0.1, −0.14) (2 valleys, 0.18 eV higher). Here k is in the reciprocal axes of the conventional cell. Valleys with a barrier of under 15 meV between them count as one.", "The highest power factor is sought among the dopings of 10¹⁷ to 10²¹ per cm³ that give the coefficient the carriers' own sign, and leave the Fermi level within 0.5 eV of the gap. At 900 K it is still rising at one of those limits.", "The remaining notes are on the crystal's structure and ground state.", "The crystal lies 14 meV per atom above another structure of this formula, one from our own calculations in space group Pnma."], "on_the_method": {"known_error": "In our only tests with gaps over 1 eV in r²SCAN, on three oxides and TiCoSb, whose gaps reach 2.2 eV, it fell short of all 14 measured coefficients, typically by a third."}}, "run_times": {"this_property": ["r²SCAN+SOC single point with band energies, 3 runs (20 atoms, 36 k-points): from 32 s (bands at 49 k-points) to 70 s (bands at 181 k-points) on 16 vCPUs (AMD EPYC), summing to 2.4 min.", "BoltzTraP2, band interpolation and Boltzmann transport (20 atoms, 15 bands, 233 irreducible k-points): 4 s on 4 vCPUs (AMD EPYC).", "BoltzTraP2, band interpolation and search for valleys (20 atoms, 15 bands, 233 irreducible k-points): 2 s on 4 vCPUs (AMD EPYC).", "Together these used 38 vCPU-minutes."]}}